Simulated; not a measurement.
{"formula": "C2H5CdN3O5S", "space_group": "P-1", "property": "infrared spectrum", "method": {"name": "r²SCAN+rVV10, from the harmonic vibrations at Γ and the Born charges, with the response to a field in r²SCAN", "program": "dft", "known_error": "In our tests of r²SCAN on 200 measured infrared and Raman lines of 41 crystals, half of the frequencies were within 1.6% and nine in ten within 7%, soft ones worst, but no intensity was compared with a measurement."}, "notes": ["By symmetry, the optical modes are 48Ag, seen in Raman spectra alone; and 51Au, seen in infrared spectra alone.", "Only a few kinds of bond are examined in naming a mode's motion, so it may also stretch others.", "The lines are at their harmonic, transverse frequencies. Stability away from Γ wasn't calculated. Intensities are areas, averaged over directions and for a mole of the formula as it's written. A relative one has the largest as 100, and is null where symmetry forbids the line. Only the main shares of the kinetic energy are given.", "Harmonic stretches of bonds to H lie several per cent above the real ones.", "The remaining notes are on the crystal's structure and ground state.", "The gap in r²SCAN+rVV10 is typically 20 to 30% too narrow, by our tests."], "values": {"infrared_active_lines": 51, "strongest_line_cm-1": 2935, "its_intensity_km_per_mol": 2958, "total_intensity_km_per_mol": 10615, "highest_polar_longitudinal_frequency_cm-1": 3505, "lines": [{"frequency_cm-1": 44, "symmetry": "Au", "relative_intensity": 0, "raman_active": false, "kinetic_energy": "Cd 45%, O 31%"}, {"frequency_cm-1": 59, "symmetry": "Ag", "relative_intensity": null, "raman_active": true, "kinetic_energy": "O 52%, S 22%, N 15%", "motion": "shifts SO₄ groups"}, {"frequency_cm-1": 64, "symmetry": "Au", "relative_intensity": 0, "raman_active": false, "kinetic_energy": "O 38%, Cd 38%"}, {"frequency_cm-1": 76, "symmetry": "Au", "relative_intensity": 0, "raman_active": false, "kinetic_energy": "Cd 48%, O 32%"}, {"frequency_cm-1": 91, "symmetry": "Au", "relative_intensity": 1, "raman_active": false, "kinetic_energy": "Cd 42%, O 35%"}, {"frequency_cm-1": 92, "symmetry": "Ag", "relative_intensity": null, "raman_active": true, "kinetic_energy": "O 73%"}, {"frequency_cm-1": 105, "symmetry": "Au", "relative_intensity": 0, "raman_active": false, "kinetic_energy": "O 34%, C 26%, N 18%"}, {"frequency_cm-1": 107, "symmetry": "Ag", "relative_intensity": null, "raman_active": true, "kinetic_energy": "N 46%, C 31%", "motion": "shifts C₂H₃N₃ groups"}, {"frequency_cm-1": 109, "symmetry": "Au", "relative_intensity": 0, "raman_active": false, "kinetic_energy": "Cd 33%, O 29%, N 16%"}, {"frequency_cm-1": 115, "symmetry": "Ag", "relative_intensity": null, "raman_active": true, "kinetic_energy": "O 77%"}, {"frequency_cm-1": 128, "symmetry": "Ag", "relative_intensity": null, "raman_active": true, "kinetic_energy": "O 50%, N 25%, C 18%"}, {"frequency_cm-1": 128, "symmetry": "Au", "relative_intensity": 0, "raman_active": false, "kinetic_energy": "O 32%, C 28%, N 23%"}, {"frequency_cm-1": 130, "symmetry": "Ag", "relative_intensity": null, "raman_active": true, "kinetic_energy": "O 34%, C 33%, N 20%", "motion": "turns C₂H₃N₃ groups"}, {"frequency_cm-1": 143, "symmetry": "Ag", "relative_intensity": null, "raman_active": true, "kinetic_energy": "O 53%, N 24%"}, {"frequency_cm-1": 143, "symmetry": "Au", "relative_intensity": 1, "raman_active": false, "kinetic_energy": "O 41%, Cd 37%"}, {"frequency_cm-1": 148, "symmetry": "Ag", "relative_intensity": null, "raman_active": true, "kinetic_energy": "O 56%, N 18%, C 16%"}, {"frequency_cm-1": 148, "symmetry": "Au", "relative_intensity": 0, "raman_active": false, "kinetic_energy": "Cd 50%, O 23%, N 17%"}, {"frequency_cm-1": 159, "symmetry": "Au", "relative_intensity": 1, "raman_active": false, "kinetic_energy": "O 57%, Cd 28%"}, {"frequency_cm-1": 161, "symmetry": "Ag", "relative_intensity": null, "raman_active": true, "kinetic_energy": "O 67%, N 15%"}, {"frequency_cm-1": 168, "symmetry": "Au", "relative_intensity": 0, "raman_active": false, "kinetic_energy": "O 56%, Cd 30%"}, {"frequency_cm-1": 175, "symmetry": "Ag", "relative_intensity": null, "raman_active": true, "kinetic_energy": "N 84%", "motion": "turns C₂H₃N₃ groups"}, {"frequency_cm-1": 175, "symmetry": "Au", "relative_intensity": 0, "raman_active": false, "kinetic_energy": "N 57%, Cd 25%", "motion": "turns C₂H₃N₃ groups"}, {"frequency_cm-1": 192, "symmetry": "Au", "relative_intensity": 0, "raman_active": false, "kinetic_energy": "N 36%, Cd 23%, O 21%"}, {"frequency_cm-1": 195, "symmetry": "Ag", "relative_intensity": null, "raman_active": true, "kinetic_energy": "N 45%, C 31%", "motion": "turns C₂H₃N₃ groups"}, {"frequency_cm-1": 203, "symmetry": "Ag", "relative_intensity": null, "raman_active": true, "kinetic_energy": "O 86%"}, {"frequency_cm-1": 213, "symmetry": "Au", "relative_intensity": 1, "raman_active": false, "kinetic_energy": "O 40%, N 24%, C 19%"}, {"frequency_cm-1": 214, "symmetry": "Ag", "relative_intensity": null, "raman_active": true, "kinetic_energy": "O 55%, N 21%"}, {"frequency_cm-1": 227, "symmetry": "Au", "relative_intensity": 3, "raman_active": false, "kinetic_energy": "O 53%, Cd 16%"}, {"frequency_cm-1": 238, "symmetry": "Au", "relative_intensity": 3, "raman_active": false, "kinetic_energy": "O 70%", "motion": "stretches Cd–O"}, {"frequency_cm-1": 254, "symmetry": "Ag", "relative_intensity": null, "raman_active": true, "kinetic_energy": "O 50%, N 22%"}, {"frequency_cm-1": 266, "symmetry": "Au", "relative_intensity": 0, "raman_active": false, "kinetic_energy": "N 39%, C 23%, Cd 21%", "motion": "shifts C₂H₃N₃ groups"}, {"frequency_cm-1": 308, "symmetry": "Ag", "relative_intensity": null, "raman_active": true, "kinetic_energy": "O 90%", "motion": "shifts H₂O groups"}, {"frequency_cm-1": 312, "symmetry": "Au", "relative_intensity": 0, "raman_active": false, "kinetic_energy": "O 82%", "motion": "shifts H₂O groups"}, {"frequency_cm-1": 435, "symmetry": "Ag", "relative_intensity": null, "raman_active": true, "kinetic_energy": "O 99%", "motion": "bends SO₄ groups"}, {"frequency_cm-1": 442, "symmetry": "Au", "relative_intensity": 0, "raman_active": false, "kinetic_energy": "O 99%", "motion": "bends SO₄ groups"}, {"frequency_cm-1": 468, "symmetry": "Ag", "relative_intensity": null, "raman_active": true, "kinetic_energy": "O 96%", "motion": "bends SO₄ groups"}, {"frequency_cm-1": 468, "symmetry": "Au", "relative_intensity": 0, "raman_active": false, "kinetic_energy": "O 94%", "motion": "bends SO₄ groups"}, {"frequency_cm-1": 533, "symmetry": "Au", "relative_intensity": 2, "raman_active": false, "kinetic_energy": "H 88%", "motion": "turns H₂O groups"}, {"frequency_cm-1": 539, "symmetry": "Ag", "relative_intensity": null, "raman_active": true, "kinetic_energy": "H 88%", "motion": "turns H₂O groups"}, {"frequency_cm-1": 600, "symmetry": "Au", "relative_intensity": 3, "raman_active": false, "kinetic_energy": "O 75%, S 22%", "motion": "bends SO₄ groups"}, {"frequency_cm-1": 606, "symmetry": "Ag", "relative_intensity": null, "raman_active": true, "kinetic_energy": "O 77%, S 21%", "motion": "bends SO₄ groups"}, {"frequency_cm-1": 608, "symmetry": "Au", "relative_intensity": 3, "raman_active": false, "kinetic_energy": "O 74%, S 20%", "motion": "bends SO₄ groups"}, {"frequency_cm-1": 612, "symmetry": "Ag", "relative_intensity": null, "raman_active": true, "kinetic_energy": "O 75%, S 19%", "motion": "bends SO₄ groups"}, {"frequency_cm-1": 621, "symmetry": "Ag", "relative_intensity": null, "raman_active": true, "kinetic_energy": "O 74%, S 20%", "motion": "bends SO₄ groups"}, {"frequency_cm-1": 624, "symmetry": "Au", "relative_intensity": 4, "raman_active": false, "kinetic_energy": "O 75%, S 20%", "motion": "bends SO₄ groups"}, {"frequency_cm-1": 665, "symmetry": "Ag", "relative_intensity": null, "raman_active": true, "kinetic_energy": "N 60%, C 23%, H 16%", "motion": "bends C₂H₃N₃ groups"}, {"frequency_cm-1": 666, "symmetry": "Au", "relative_intensity": 0, "raman_active": false, "kinetic_energy": "N 61%, C 23%, H 16%", "motion": "bends C₂H₃N₃ groups"}, {"frequency_cm-1": 688, "symmetry": "Au", "relative_intensity": 2, "raman_active": false, "kinetic_energy": "N 53%, C 28%, H 19%", "motion": "bends C₂H₃N₃ groups"}, {"frequency_cm-1": 690, "symmetry": "Ag", "relative_intensity": null, "raman_active": true, "kinetic_energy": "N 53%, C 27%, H 19%", "motion": "bends C₂H₃N₃ groups"}, {"frequency_cm-1": 730, "symmetry": "Au", "relative_intensity": 3, "raman_active": false, "kinetic_energy": "H 94%", "motion": "turns H₂O groups"}, {"frequency_cm-1": 752, "symmetry": "Ag", "relative_intensity": null, "raman_active": true, "kinetic_energy": "H 93%", "motion": "turns H₂O groups"}, {"frequency_cm-1": 758, "symmetry": "Au", "relative_intensity": 14, "raman_active": false, "kinetic_energy": "H 89%", "motion": "turns H₂O groups"}, {"frequency_cm-1": 768, "symmetry": "Ag", "relative_intensity": null, "raman_active": true, "kinetic_energy": "H 89%", "motion": "turns H₂O groups"}, {"frequency_cm-1": 906, "symmetry": "Ag", "relative_intensity": null, "raman_active": true, "kinetic_energy": "H 73%, C 23%", "motion": "bends C₂H₃N₃ groups"}, {"frequency_cm-1": 906, "symmetry": "Au", "relative_intensity": 2, "raman_active": false, "kinetic_energy": "H 72%, C 24%", "motion": "bends C₂H₃N₃ groups"}, {"frequency_cm-1": 920, "symmetry": "Au", "relative_intensity": 0, "raman_active": false, "kinetic_energy": "H 73%, C 25%", "motion": "bends C₂H₃N₃ groups"}, {"frequency_cm-1": 921, "symmetry": "Ag", "relative_intensity": null, "raman_active": true, "kinetic_energy": "H 73%, C 25%", "motion": "bends C₂H₃N₃ groups"}, {"frequency_cm-1": 951, "symmetry": "Ag", "relative_intensity": null, "raman_active": true, "kinetic_energy": "H 90%", "motion": "bends C₂H₃N₃ groups"}, {"frequency_cm-1": 954, "symmetry": "Au", "relative_intensity": 5, "raman_active": false, "kinetic_energy": "H 92%", "motion": "bends C₂H₃N₃ groups"}, {"frequency_cm-1": 973, "symmetry": "Au", "relative_intensity": 4, "raman_active": false, "kinetic_energy": "O 81%", "motion": "stretches S–O"}, {"frequency_cm-1": 977, "symmetry": "Ag", "relative_intensity": null, "raman_active": true, "kinetic_energy": "O 79%", "motion": "stretches S–O symmetrically"}, {"frequency_cm-1": 991, "symmetry": "Ag", "relative_intensity": null, "raman_active": true, "kinetic_energy": "N 52%, C 20%, O 19%", "motion": "bends C₂H₃N₃ groups"}, {"frequency_cm-1": 999, "symmetry": "Au", "relative_intensity": 5, "raman_active": false, "kinetic_energy": "N 53%, C 19%, O 16%", "motion": "bends C₂H₃N₃ groups"}, {"frequency_cm-1": 1011, "symmetry": "Au", "relative_intensity": 0, "raman_active": false, "kinetic_energy": "N 52%, C 32%", "motion": "bends C₂H₃N₃ groups"}, {"frequency_cm-1": 1011, "symmetry": "Ag", "relative_intensity": null, "raman_active": true, "kinetic_energy": "N 56%, C 30%", "motion": "bends C₂H₃N₃ groups"}, {"frequency_cm-1": 1039, "symmetry": "Au", "relative_intensity": 36, "raman_active": false, "kinetic_energy": "O 54%, S 41%", "motion": "stretches S–O antisymmetrically"}, {"frequency_cm-1": 1049, "symmetry": "Ag", "relative_intensity": null, "raman_active": true, "kinetic_energy": "O 50%, S 40%", "motion": "stretches S–O antisymmetrically"}, {"frequency_cm-1": 1091, "symmetry": "Ag", "relative_intensity": null, "raman_active": true, "kinetic_energy": "H 28%, O 24%, N 23%"}, {"frequency_cm-1": 1097, "symmetry": "Au", "relative_intensity": 6, "raman_active": false, "kinetic_energy": "N 36%, H 35%"}, {"frequency_cm-1": 1105, "symmetry": "Au", "relative_intensity": 25, "raman_active": false, "kinetic_energy": "O 43%, S 32%", "motion": "stretches S–O antisymmetrically"}, {"frequency_cm-1": 1121, "symmetry": "Ag", "relative_intensity": null, "raman_active": true, "kinetic_energy": "O 33%, S 25%, N 25%", "motion": "stretches S–O antisymmetrically"}, {"frequency_cm-1": 1148, "symmetry": "Au", "relative_intensity": 29, "raman_active": false, "kinetic_energy": "O 48%, S 38%", "motion": "stretches S–O antisymmetrically"}, {"frequency_cm-1": 1152, "symmetry": "Ag", "relative_intensity": null, "raman_active": true, "kinetic_energy": "O 48%, S 39%", "motion": "stretches S–O antisymmetrically"}, {"frequency_cm-1": 1192, "symmetry": "Au", "relative_intensity": 0, "raman_active": false, "kinetic_energy": "N 55%, H 24%, C 20%"}, {"frequency_cm-1": 1194, "symmetry": "Ag", "relative_intensity": null, "raman_active": true, "kinetic_energy": "N 48%, H 33%, C 18%"}, {"frequency_cm-1": 1208, "symmetry": "Au", "relative_intensity": 2, "raman_active": false, "kinetic_energy": "H 63%, N 19%", "motion": "bends C₂H₃N₃ groups"}, {"frequency_cm-1": 1209, "symmetry": "Ag", "relative_intensity": null, "raman_active": true, "kinetic_energy": "H 53%, N 23%", "motion": "bends C₂H₃N₃ groups"}, {"frequency_cm-1": 1301, "symmetry": "Au", "relative_intensity": 0, "raman_active": false, "kinetic_energy": "H 36%, N 35%, C 27%", "motion": "stretches C–N symmetrically"}, {"frequency_cm-1": 1301, "symmetry": "Ag", "relative_intensity": null, "raman_active": true, "kinetic_energy": "H 36%, N 35%, C 27%", "motion": "stretches C–N symmetrically"}, {"frequency_cm-1": 1329, "symmetry": "Au", "relative_intensity": 3, "raman_active": false, "kinetic_energy": "N 49%, C 40%", "motion": "stretches C–N"}, {"frequency_cm-1": 1329, "symmetry": "Ag", "relative_intensity": null, "raman_active": true, "kinetic_energy": "N 49%, C 40%", "motion": "stretches C–N"}, {"frequency_cm-1": 1406, "symmetry": "Au", "relative_intensity": 1, "raman_active": false, "kinetic_energy": "C 46%, N 28%, H 26%", "motion": "stretches C–N"}, {"frequency_cm-1": 1407, "symmetry": "Ag", "relative_intensity": null, "raman_active": true, "kinetic_energy": "C 46%, N 27%, H 27%", "motion": "stretches C–N"}, {"frequency_cm-1": 1535, "symmetry": "Au", "relative_intensity": 2, "raman_active": false, "kinetic_energy": "C 55%, N 25%, H 20%", "motion": "stretches C–N"}, {"frequency_cm-1": 1537, "symmetry": "Ag", "relative_intensity": null, "raman_active": true, "kinetic_energy": "C 54%, N 26%, H 20%", "motion": "stretches C–N"}, {"frequency_cm-1": 1582, "symmetry": "Au", "relative_intensity": 0, "raman_active": false, "kinetic_energy": "H 52%, N 33%"}, {"frequency_cm-1": 1584, "symmetry": "Ag", "relative_intensity": null, "raman_active": true, "kinetic_energy": "H 52%, N 32%, C 15%"}, {"frequency_cm-1": 1682, "symmetry": "Au", "relative_intensity": 5, "raman_active": false, "kinetic_energy": "H 94%", "motion": "bends H₂O groups"}, {"frequency_cm-1": 1685, "symmetry": "Ag", "relative_intensity": null, "raman_active": true, "kinetic_energy": "H 94%", "motion": "bends H₂O groups"}, {"frequency_cm-1": 2922, "symmetry": "Ag", "relative_intensity": null, "raman_active": true, "kinetic_energy": "H 90%", "motion": "stretches N–H"}, {"frequency_cm-1": 2935, "symmetry": "Au", "relative_intensity": 100, "raman_active": false, "kinetic_energy": "H 90%", "motion": "stretches N–H"}, {"frequency_cm-1": 3257, "symmetry": "Au", "relative_intensity": 2, "raman_active": false, "kinetic_energy": "H 91%", "motion": "stretches C–H"}, {"frequency_cm-1": 3257, "symmetry": "Ag", "relative_intensity": null, "raman_active": true, "kinetic_energy": "H 91%", "motion": "stretches C–H"}, {"frequency_cm-1": 3264, "symmetry": "Ag", "relative_intensity": null, "raman_active": true, "kinetic_energy": "H 90%", "motion": "stretches C–H"}, {"frequency_cm-1": 3264, "symmetry": "Au", "relative_intensity": 5, "raman_active": false, "kinetic_energy": "H 90%", "motion": "stretches C–H"}, {"frequency_cm-1": 3450, "symmetry": "Ag", "relative_intensity": null, "raman_active": true, "kinetic_energy": "H 95%", "motion": "stretches O–H"}, {"frequency_cm-1": 3453, "symmetry": "Au", "relative_intensity": 41, "raman_active": false, "kinetic_energy": "H 95%", "motion": "stretches O–H"}, {"frequency_cm-1": 3486, "symmetry": "Au", "relative_intensity": 36, "raman_active": false, "kinetic_energy": "H 94%", "motion": "stretches O–H"}, {"frequency_cm-1": 3489, "symmetry": "Ag", "relative_intensity": null, "raman_active": true, "kinetic_energy": "H 94%", "motion": "stretches O–H"}]}, "structure": {"cell": {"a": 5.517, "b": 7.774, "c": 9.347, "alpha": 77.82, "beta": 72.68, "gamma": 86.57}, "sites": [["Cd", "1a", 0, 0, 0], ["Cd", "1h", 0.5, 0.5, 0.5], ["C", "2i", 0.0034, 0.5663, 0.7706], ["C", "2i", 0.2958, 0.7301, 0.773], ["O", "2i", 0.2233, 0.2657, 0.5339], ["O", "2i", 0.2565, 0.9476, 0.1593], ["O", "2i", 0.2935, 0.6954, 0.3517], ["O", "2i", 0.3324, 0.137, 0.8034], ["O", "2i", 0.4615, 0.6811, 0.0841], ["N", "2i", 0.0889, 0.3419, 0.1208], ["N", "2i", 0.0951, 0.7629, 0.8824], ["N", "2i", 0.2468, 0.6084, 0.7011], ["H", "2i", 0.0379, 0.2763, 0.5642], ["H", "2i", 0.1065, 0.5262, 0.2558], ["H", "2i", 0.2704, 0.3395, 0.044], ["H", "2i", 0.2574, 0.1924, 0.6247], ["H", "2i", 0.4762, 0.7953, 0.7444], ["S", "2i", 0.4203, 0.7976, 0.1941]], "relaxed_in": "r²SCAN+rVV10", "starting_structure": "a measured one from the Crystallography Open Database"}, "ground_state": {"method": "r²SCAN+rVV10", "program": "dft", "energy_above_hull_meV_per_atom": 146, "magnetic_order": "none"}, "notes_on_the_results": {"notes": ["The Born charges, as means over directions and each element's atoms, are 2.47 for Cd, 0.36 for C, −1.48 for O, −0.60 for N, 0.48 for H and 3.60 for S. A line's dipole needn't follow from the mean Born charges, since their principal values run from 1.96 to 2.86 for Cd, from −0.01 to 0.89 for C, from −2.69 to −0.86 for O, from −1.38 to 0.05 for N and from 0.13 to 1.75 for H."]}, "run_times": {"this_property": ["r²SCAN+rVV10 finite-difference Γ-point phonons with their ground state (34 atoms, 32 k-points): 12 min on 16 vCPUs (Intel Xeon).", "r²SCAN DFPT permittivity and Born charges with their ground state (34 atoms, 32 k-points, further k-points of its own for the field's response): 24 s on 16 vCPUs (Intel Xeon).", "Together these used 3.3 vCPU-hours."]}}